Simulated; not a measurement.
{"formula": "CuInGeS4", "space_group": "I-4", "property": "vacancy", "of": {"defect": "Cu vacancy", "charge": 0}, "method": {"name": "r²SCAN supercell, relaxed in a fixed cell", "program": "dft", "known_error": "In 25 pure metals the vacancy's energy was 0.3 eV from the measured one on average and up to 1.1 eV off, and five vacancies other than O's in compounds with a gap were 0.2 to 1.1 eV too low; no alloy or metallic compound was checked, and of magnetic compounds only two oxides, whose O vacancies were 0.3 and 0.9 eV too high."}, "notes": ["It is in a supercell of 63 atoms that repeats every 10.1 Å.", "In the compound the chemical potential of Cu is at most its element's, and wherever it is lower, the vacancy costs less by as much.", "This functional tends to spread holes that may really be localised, with a distortion and a deep level, and no starting structure was made to localise a single one.", "Only the neutral defect was calculated, though in a crystal with a gap a charged one may cost less.", "The remaining notes are on the crystal's structure and ground state.", "r²SCAN puts Cu's and Ag's filled d levels too high, so such a compound's gap is typically 0.6 to 1.1 eV too narrow, and can close."], "caution": "Some of these results are doubtful; see the notes after them.", "values": {"formation_energy_with_its_atom_put_in_its_element_eV": 1.22, "the_same_with_no_atom_moved_eV": 1.42, "element_as": "fcc Cu (space group Fm-3m)", "change_of_net_moment_muB": null}, "structure": {"cell": {"a": 5.573, "c": 10.092}, "sites": [["Cu", "2a", 0, 0, 0], ["In", "2b", 0, 0, 0.5], ["Ge", "2c", 0, 0.5, 0.25], ["S", "8g", 0.2264, 0.2444, 0.1342]], "relaxed_in": "r²SCAN", "starting_structure": "a calculated one from the Materials Project"}, "ground_state": {"method": "r²SCAN", "program": "dft", "energy_above_hull_meV_per_atom": 0, "magnetic_order": "none"}, "notes_on_the_results": {"notes": ["Relaxing moves the nearest atoms: 4 S by 0.07 Å inwards.", "It has no moment in this cell, where both spins share an odd number of electrons equally, though a lone vacancy would have at least one unpaired. The crystal's gap in r²SCAN is 1.56 eV, and the vacancy leaves 1.0 holes in the valence band or near it. Electrons or holes crowd the band of so small a cell, and an estimate of that, 0.16 eV, has been taken off the energy. Even so, the vacancy's energy can lie 0.5 eV from a lone one's.", "A learned potential (PET-OMat) gave DFT its first guess, and found no other low minimum by pushing the atoms around this vacancy. Two further starting structures for DFT had a new bond between two of the vacancy's anions. Those gave no clearly lower form."]}, "run_times": {"this_property": ["The learned potential PET-OMat, relaxations of a supercell with a vacancy (62 atoms, 1 defect position): 28 s on 16 vCPUs (AMD EPYC).", "r²SCAN relaxation in a fixed cell, 4 runs (4 k-points): from 17 s (62 atoms, 5 steps) to 45 s (62 atoms, 10 steps) on 16 vCPUs (AMD EPYC), summing to 1.7 min.", "r²SCAN single point, 7 runs (62 atoms): from 20 s to 28 s (both of those: 4 k-points, spin-polarised) on 16 vCPUs (AMD EPYC), summing to 2.9 min.", "r²SCAN single point, 3 runs: from 6 s (7 atoms, 36 k-points) to 38 s (62 atoms, 4 k-points) on 4 vCPUs (AMD EPYC), summing to 55 s.", "Together these used 84 vCPU-minutes.", "Its runs, timed or not, include those on the perfect crystal, but not any shared ones behind its element's energy."]}}